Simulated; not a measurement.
{"step": "Al(CH3)3Cl* → Al(CH3)3* + Cl*", "face": "Ru(0001)", "about": "Part of a network of reactions for the thermal atomic layer deposition of Ru on itself. The slab was cut from the crystal at rev-vdW-DF2's lattice (a = 2.711, c = 4.276 Å), and is 6.4 Å thick, with its lowest 50% of atoms held. In rev-vdW-DF2's tests of this slab with Cl, CO and an adatom, a finer k-mesh than the energies' moved an energy of adsorption by up to 0.01 eV (0.5%), a wider cell (where the site was the same) by 0.01 eV (0.6%), and more held layers by 0.07 eV (3.3%), where the percentages are of those energies' mean size.", "method": "Plane-wave PAW DFT in our DFT code. rev-vdW-DF2 made the structures and vibrations, from starts that learned potentials proposed, and r²SCAN+rVV10, optB88-vdW and RPBE are single points on those structures. optB88-vdW is close kin to rev-vdW-DF2, so their agreement shows little, and RPBE has no dispersion, so it binds large fragments too weakly. A star marks what is adsorbed. Each fragment is alone in its cell on a clean face, where a film that grows is crowded and rough. Energies are electronic, with no zero-point energy unless they say so. The slab is Ru64, with its lowest 32 atoms held, in a cell of 1.02 nm² by 25 Å, with a dipole correction. Its k-mesh is 2×2 shifted for structures and 3×3 shifted for energies, which are extrapolated from a Gaussian smearing of 0.2 eV. Each energy had a search for lower electronic states. rev-vdW-DF2's also tested for a magnet, and the other methods have spin only where it found one. Wavenumbers are with the slab held still, so by the reduced mass the stretch of a bond to one of its atoms is too low, by up to about half where that atom is much the lighter. Reactants and products are each at their lowest found, and apart, from runs that aren't among those timed here. For a metal complex that any cycle doses, a whole silane, H2, O2, O3 and N2O, that is only among the forms in which it lands from the gas. Atoms count as bonded within 1.22 times the sum of their covalent radii plus 0.1 Å, and hollows of different stacking aren't told apart.", "search": "The learned potential PET-MAD began 18 scans and 40 guesses with the bonds half made, and refined the lowest, which it also tried at 24 other places. Another learned potential climbed from 32 copies of the lowest tops. A second search began from a low pose of Al(CH3)3Cl* that DFT had relaxed, and DFT also tried pulling that apart. DFT tried 6 of the lowest paths, and a lower one may exist. Moves between sites and conformers are taken to be faster than the step. One calculator jumped between all these structures, which is the likely cause of any warning on its trajectory's energy.", "known_errors": ["Against 15 barriers of small molecules on Ru, Rh, Ir and NiAl, derived from measurements (three are those of functionals that match molecular beams, one of them RPBE), the mean absolute error was 0.41 eV (46% of the mean size) in rev-vdW-DF2, 0.50 (55%) in r²SCAN+rVV10, 0.35 (39%) in optB88-vdW and 0.16 (18%) in RPBE. On average rev-vdW-DF2 put the 7 from the gas 0.56 eV (77%) too low, the 5 splittings on the surface 0.29 eV (31%) too low and the 3 recombinations 0.28 eV (22%) too high. In rev-vdW-DF2, 29 differences between them of over 0.2 eV (0.87 on average) were 58% off, and 86% had the right sign. So rev-vdW-DF2 missed our pass mark (0.2 eV and 25%, with differences under 50% off and 85% right in sign). RPBE met it. Trends between faces are barely tested. No measured case had a halogen, a precursor or a large ligand, or was on Mo or a silicide.", "In all 26 whole reactions that were checked against tabulated enthalpies (of metal halides, carbonyls and RuO₄), all four methods put the way from the gaseous precursor to the film too far uphill, by a mean 1.6 to 1.9 eV a molecule (47% to 57% of the mean size). Their spread doesn't show this error, and how it's shared among the steps is unknown.", "A random 162 steps were searched again on PET-MAD alone, about three times as hard and from another seed. In rev-vdW-DF2 its top was over 0.1 eV lower (about 14% of a typical barrier) in 24, and that much higher in 11. Only 10 of the lower ones were converged saddles that lead to the products, and those were at most 0.5 eV lower.", "As a test of the program alone, VASP made r²SCAN+rVV10 single points on the same structures for 1099 steps of smaller fragments without spin. Its barriers differed from our DFT code's by a mean 0.004 eV (0.6% of their mean size), and by at most 0.03."], "outcome": "On the lowest proposed path DFT couldn't converge this step's saddle, so the barrier is only an estimate, which may be too high or too low. The top is no stationary point: DFT relaxed it with its reacting coordinates held where PET-MAD's path was highest, and with springs on any other bond within the adsorbate that was about to part. ", "reaction_energy_eV": {"rev-vdW-DF2": 0.27, "r²SCAN+rVV10": 0.19, "optB88-vdW": 0.25, "RPBE": 0.32, "range": "0.13 eV, 50% of their mean size (0.08 eV without RPBE)", "signs": "agree"}, "in_rev-vdW-DF2": {"apart": {"Al(CH3)3Cl*": "Al to 3 Ru; C to 2 Ru (×2); H to 1 Ru (×2); Cl to 1 Ru", "Al(CH3)3*": "Al to 3 Ru; C to 1 Ru (×3)", "Cl*": "Cl to 3 Ru"}, "at_the_top": {"bonds_to_the_slab_Å": {"Al1–Ru(s)": [2.48, 2.61, 2.62], "C6–Ru(s)": [2.18], "H7–Ru(s)": [1.96], "C10–Ru(s)": [2.32], "Cl14–Ru(s)": [2.44, 2.45]}, "own_bonds_Å": {"Al1–C2": 1.96, "Al1–C6": 2.42, "C6–H7": 1.16, "Al1–C10": 2.15}, "bader_charge_e": 0.01, "bader_charges_e": {"Al1": 2.08, "C2": -0.7, "C6": -0.4, "C10": -0.6, "Cl14": -0.47}, "work_function_eV": {"clean": 5.3, "with_it": 4.62}, "d_band_centre_of_the_bonded_atoms_when_clean_eV": -1.46, "largest_move_of_a_slab_atom_Å": 0.1, "wavenumbers_cm-1": "67i 72 92 113 122 137 144 155 169 190 204 214 237 282 293 393 413 460 628 650 660 671 680 784 1163 1175 1260 1309 1359 1375 1395 1406 1428 2310 2855 2861 2906 2932 2958 2970 3010 3016", "structure_Å": "Al1 0.00 0.00 2.04; C2 0.84 0.05 3.81; H3 0.15 0.38 4.61; H4 1.71 0.73 3.80; H5 1.20 -0.95 4.08; C6 -0.62 2.34 2.00; H7 -1.20 3.34 1.92; H8 -1.32 1.82 2.68; H9 0.26 2.65 2.59; C10 -1.82 -1.10 2.37; H11 -2.75 -1.64 2.12; H12 -2.17 -0.26 3.00; H13 -1.25 -1.81 3.00; Cl14 1.25 -3.06 2.02; Ru(s) 1.34 -0.96 0.02; Ru(s) -0.08 1.49 0.06; Ru(s) -1.46 -0.95 0.09; Ru(s) -1.43 3.71 0.02; Ru(s) 2.64 -3.27 0.01; Ru(s) -0.08 -3.31 0.00"}}, "notes": ["Another path has a saddle in rev-vdW-DF2, at +1.33 eV from this top.", "In rev-vdW-DF2, optB88-vdW, RPBE the top lies below the reactants or the products, so the barrier is only the rise to the higher of those."], "notes_on_the_results": {"doubts": ["Al(CH3)3Cl* is 1.31 eV higher in rev-vdW-DF2 in the lowest pose found with no bond past the usual limit."]}, "run_times": ["a search for a fragment's poses with the learned potential PET-MAD (78 atoms): 712 s on 16 vCPUs (Intel Xeon).", "a search for a step's saddles with the learned potential PET-MAD, 2 runs (78 atoms): 713 to 2,023 s each on 16 vCPUs (Intel Xeon).", "rev-vdW-DF2 search for a saddle and its ends in our DFT code, with the learned potential PET-MAD choosing the steps, 5 runs (78 atoms): 371 to 1,839 s each on 16 vCPUs (AMD EPYC).", "rev-vdW-DF2 relaxation of a slab in our DFT code (64 atoms): 29 s on 16 vCPUs (AMD EPYC).", "rev-vdW-DF2 single point on a slab in our DFT code, with a search for lower electronic states, 3 runs (64 to 78 atoms): 18 to 478 s each on 16 vCPUs (AMD EPYC, Intel Xeon).", "r²SCAN+rVV10 single point on a slab in our DFT code, with a search for lower electronic states, 2 runs (64 to 78 atoms): 115 to 314 s each on 16 vCPUs (AMD EPYC).", "optB88-vdW single point on a slab in our DFT code, with a search for lower electronic states, 2 runs (64 to 78 atoms): 35 to 76 s each on 16 vCPUs (AMD EPYC, Intel Xeon).", "RPBE single point on a slab in our DFT code, with a search for lower electronic states, 2 runs (64 to 78 atoms): 31 to 40 s each on 16 vCPUs (AMD EPYC).", "searches for saddles and their ends with a learned potential, and not DFT (78 atoms): 21 s on one shared H100.", "rev-vdW-DF2 relaxation of a held top in our DFT code, with the learned potential PET-MAD choosing the steps (78 atoms): 59 s on 16 vCPUs (AMD EPYC).", "rev-vdW-DF2 force constants of an adsorbate by finite differences in our DFT code, 3 runs (78 atoms): 434 to 1,289 s each on 16 vCPUs (AMD EPYC, Intel Xeon)."]}